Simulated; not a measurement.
{"material": "amorphous SiO₂/largely crystalline HfO₂ with an oxide layer of 50% Dy and 50% V", "family": "dipole layers between amorphous silica and largely crystalline hafnia", "design": {"dopant": "Dy", "codopant": "V", "share": 50}, "added_cations_1e14_per_cm2": {"Dy": 3.63, "V": 3.63}, "method": "Learned potentials made this structure. NEP89 quenched the two films, and PET-MAD relaxed them, and then, with every mass set to 25 u, melted the middle of the stack at 5000 K, held it at 3200 K for 4.5 ps, cooled it to 1400 K in 9 ps and then to 100 K, and relaxed it. r²SCAN in our DFT code at 500 eV (PAW, Γ point, dipole correction) then relaxed it for up to 12 steps, towards 0.12 eV/Å. Atoms tagged 0 stayed where the potentials put them, and those tagged 2 moved as one body. The undoped stacks' and crystalline oxides' values were calculated beforehand in our DFT code, with the same PAW files. A threshold shift is the vacuum step of a blank, which is the same stack with a layer of HfO₂, less this stack's. The learned potential is poor for open 4f shells, so it melted Y in place of Dy, and only the DFT relaxation tells the two apart. There Dy is trivalent, with its 4f electrons held in the core, so their levels are left out of the gap.", "check_against_measurements": "This method missed its check: for six elements, differences between mean shifts were 0.32 V off, where 0.25 was allowed and predicting no change gives 0.44. That supports a large change's direction, and not its size. The other quantities are unchecked. Measured with Dy alone, in other stacks: about −0.25 V from a 1 nm cap, of which an unknown share reached the interface (Van Elshocht et al., Journal of Vacuum Science and Technology B 27, 209, 2009). No measured shift was compared for V.", "limits": "There is no silicon channel, gate metal or fixed charge, and the layer was put at the interface by hand. The potentials have no explicit long-range electrostatics. PET-MAD's energies favour large dipoles more than r²SCAN's do, so it probably exaggerates differences between layers. The slab's free faces can set its gap. The melt's height is fixed by an assumed volume for each oxide, which the added thickness mostly repeats.", "note": "This is one small glass. Its step scatters from glass to glass by 0.6 to 1.2 V, depending on the layer, so only the mean of many is a prediction. A state's shares are as our DFT code divides it among the atoms, and another division would give other shares.", "caution": "Some of these results are doubtful; see the notes after them.", "zero_of_the_shifts": "The blank only adds HfO₂ to HfO₂, which should shift nothing, yet its vacuum step lies 0.26 ± 0.05 V from that of the stack with no layer, for an unknown cause. So the zero of these shifts is unsure by about that much, and those from the blank were mostly more negative than the measured ones.", "threshold_shift_of_all_cells_V": {"mean": -0.297, "standard_error": 0.083, "cells": 126, "mean_from_the_stack_with_no_layer": -0.037}, "r2SCAN": {"vacuum_step_hafnia_less_silica_eV": -1.327, "slab_gap_eV": 2.215, "highest_filled_state_shares": {"Si": 0.0, "O": 0.96, "Hf": 0.04, "Dy": 0.0, "V": 0.0}, "lowest_empty_state_shares": {"Si": 0.0, "O": 0.26, "Hf": 0.03, "Dy": 0.01, "V": 0.71}, "threshold_shift_V": -0.468, "largest_force_left_eV_per_angstrom": 0.088, "dopants": {"Dy": {"effective_coordination_number": 5.66, "oxygen_bond_angstrom": 2.272, "share_of_its_oxygens_on_Si": 0.41, "share_of_its_oxygens_on_Hf": 0.53}, "V": {"effective_coordination_number": 4.06, "oxygen_bond_angstrom": 1.725, "share_of_its_oxygens_on_Si": 0.06, "share_of_its_oxygens_on_Hf": 0.76}}, "Si_O_Si_bridges": 44, "oxygens_on_one_Si": 8, "O_O_bonds": 0}, "structure_from_the_learned_potentials": {"cell_angstrom": [10.5, 10.5, 30.0], "elements": "Si O O Si O O Si O O O O O O O O O O O Si Si O Si O O O O Si Si O O Si O O Si Si O Si O Si Si O O O O Si Si O O O O O O O Si Si O O O Si Si Si O O Si O O O Si O O O Si O O O O Hf O O O O Hf O O O O Hf O O O O O O Hf O Hf O O Hf O O O O Hf Hf Hf Hf Hf O Hf Hf Hf Hf O Hf Hf Hf O Hf O O O O Hf O Hf O O O O O O O O O O Hf O O Hf O Hf O O O O O O O Dy O O O Dy O V V O V O Dy O O O V Dy O O", "tags": "001001101000110110010000100110111011001001111000011011011100100101110101111211211112112222121222212212221121211121221122111221112212122211222112111111111111111111111111", "positions_angstrom": [[9.808, 4.388, 6.244], [6.827, 3.411, 8.038], [9.579, 6.603, 12.267], [0.954, 9.727, 6.692], [6.502, 7.398, 5.696], [4.953, 6.95, 10.122], [2.977, 4.466, 9.416], [2.878, 5.903, 8.6], [8.651, 7.516, 10.05], [0.759, 0.532, 5.706], [5.803, 4.938, 6.248], [9.678, 7.114, 7.7], [5.137, 5.774, 12.482], [4.545, 0.532, 11.622], [9.866, 4.404, 7.859], [2.953, 8.332, 9.381], [9.612, 1.769, 12.069], [4.779, 7.23, 7.533], [6.358, 0.833, 6.68], [8.685, 0.586, 11.447], [8.28, 4.0, 5.85], [10.03, 7.358, 6.136], [0.396, 3.266, 5.752], [7.738, 0.859, 7.578], [6.079, 4.489, 10.406], [0.888, 8.255, 6.01], [6.811, 3.658, 6.442], [10.064, 6.981, 10.79], [2.182, 10.0, 11.308], [4.859, 0.7, 7.396], [0.007, 4.336, 9.33], [3.182, 7.614, 11.907], [5.224, 2.952, 12.238], [3.263, 0.778, 7.83], [5.812, 3.388, 9.252], [3.413, 4.594, 11.003], [3.914, 7.117, 8.876], [10.159, 9.804, 7.714], [5.747, 1.583, 11.467], [6.037, 6.415, 6.891], [4.265, 3.652, 8.857], [0.052, 4.142, 12.84], [5.962, 1.924, 9.901], [1.53, 3.747, 9.284], [4.766, 7.221, 11.742], [0.844, 1.93, 6.557], [7.196, 6.24, 8.05], [6.655, 10.052, 5.699], [10.175, 5.834, 5.57], [2.351, 2.045, 11.679], [0.208, 5.817, 9.917], [2.39, 1.992, 7.12], [0.707, 8.09, 10.849], [3.053, 0.806, 11.004], [7.415, 8.677, 6.093], [9.062, 9.803, 12.389], [9.47, 3.648, 10.381], [3.192, 0.972, 9.404], [9.21, 0.554, 8.226], [8.287, 7.394, 8.468], [9.391, 3.388, 11.995], [6.299, 2.237, 5.835], [8.869, 8.301, 5.449], [2.266, 8.473, 10.86], [10.222, 1.77, 7.756], [7.952, 3.701, 12.705], [7.149, 0.918, 11.9], [4.953, 4.436, 11.598], [7.6, 8.695, 7.735], [8.964, 0.422, 9.847], [2.43, 9.941, 7.36], [7.583, 4.218, 14.239], [4.606, 10.028, 18.676], [1.835, 7.683, 17.393], [6.161, 5.188, 20.828], [6.269, 8.968, 24.54], [6.504, 9.024, 18.885], [0.016, 8.125, 19.81], [2.771, 8.971, 24.542], [8.931, 0.68, 15.63], [2.436, 7.978, 20.339], [10.045, 9.99, 14.241], [4.192, 4.414, 16.699], [4.516, 6.566, 22.538], [3.13, 9.503, 16.285], [3.652, 6.316, 18.55], [4.514, 2.568, 24.114], [9.767, 6.53, 24.499], [1.017, 9.29, 22.729], [2.767, 3.716, 24.551], [6.22, 2.215, 20.272], [6.265, 1.275, 24.485], [7.354, 4.882, 18.09], [2.768, 10.405, 23.008], [1.01, 1.32, 22.529], [6.269, 10.406, 23.012], [4.513, 1.315, 22.528], [8.68, 9.244, 18.042], [9.769, 10.41, 23.015], [9.769, 8.973, 24.546], [9.782, 5.509, 20.929], [4.518, 9.288, 22.723], [8.018, 1.319, 22.532], [4.519, 7.822, 24.118], [3.336, 8.396, 18.606], [8.071, 1.467, 20.389], [1.015, 2.568, 24.119], [10.32, 2.537, 15.946], [6.262, 3.717, 24.542], [1.019, 6.347, 20.378], [1.069, 9.813, 20.406], [8.026, 4.986, 20.103], [8.02, 7.822, 24.119], [5.18, 7.884, 19.822], [6.266, 5.156, 23.018], [2.766, 5.157, 23.024], [2.849, 0.979, 17.385], [0.569, 5.875, 18.473], [1.018, 7.824, 24.124], [9.766, 1.277, 24.489], [8.668, 1.434, 18.276], [2.852, 0.108, 20.958], [1.829, 10.006, 18.591], [9.768, 5.16, 23.025], [8.021, 6.568, 22.537], [4.448, 6.138, 20.401], [9.774, 0.156, 20.823], [6.589, 10.237, 20.51], [8.018, 4.042, 22.732], [8.022, 9.291, 22.726], [2.692, 5.262, 20.896], [2.768, 6.529, 24.495], [6.636, 0.018, 17.3], [2.763, 1.275, 24.48], [1.017, 4.043, 22.737], [6.271, 6.526, 24.489], [10.35, 7.831, 17.838], [6.215, 3.594, 14.837], [4.513, 4.039, 22.726], [8.016, 2.57, 24.119], [9.765, 3.719, 24.551], [4.642, 1.015, 20.225], [7.731, 5.839, 14.19], [1.014, 6.571, 22.541], [8.816, 3.781, 15.22], [0.565, 1.512, 14.473], [5.815, 8.249, 12.329], [8.788, 3.232, 20.154], [3.628, 1.976, 18.865], [1.821, 2.997, 13.409], [0.889, 4.205, 15.587], [3.528, 4.106, 14.196], [1.143, 1.909, 17.269], [7.795, 7.742, 12.904], [9.114, 6.646, 16.698], [8.278, 0.214, 17.201], [7.596, 6.482, 17.59], [0.297, 9.234, 16.24], [4.509, 3.458, 15.387], [1.612, 6.894, 15.117], [10.043, 5.872, 14.475], [9.192, 8.247, 14.466], [3.828, 1.9, 15.789], [6.328, 7.55, 17.232], [1.813, 8.623, 15.544], [2.23, 5.49, 16.934], [7.969, 7.07, 19.167], [1.45, 9.348, 14.028]]}, "structure_after_r2SCAN": {"cell_angstrom": [10.5, 10.5, 30.0], "elements": "Si O O Si O O Si O O O O O O O O O O O Si Si O Si O O O O Si Si O O Si O O Si Si O Si O Si Si O O O O Si Si O O O O O O O Si Si O O O Si Si Si O O Si O O O Si O O O Si O O O O Hf O O O O Hf O O O O Hf O O O O O O Hf O Hf O O Hf O O O O Hf Hf Hf Hf Hf O Hf Hf Hf Hf O Hf Hf Hf O Hf O O O O Hf O Hf O O O O O O O O O O Hf O O Hf O Hf O O O O O O O Dy O O O Dy O V V O V O Dy O O O V Dy O O", "tags": "001001101000110110010000100110111011001001111000011011011100100101110101111211211112112222121222212212221121211121221122111221112212122211222112111111111111111111111111", "positions_angstrom": [[9.808, 4.388, 6.244], [6.827, 3.411, 8.038], [9.602, 6.596, 12.243], [0.954, 9.727, 6.692], [6.502, 7.398, 5.696], [4.968, 6.951, 10.105], [2.985, 4.47, 9.423], [2.878, 5.903, 8.6], [8.674, 7.528, 10.042], [0.759, 0.532, 5.706], [5.803, 4.938, 6.248], [9.678, 7.114, 7.7], [5.181, 5.811, 12.462], [4.547, 0.553, 11.638], [9.866, 4.404, 7.859], [2.968, 8.341, 9.374], [9.639, 1.754, 12.1], [4.779, 7.23, 7.533], [6.358, 0.833, 6.68], [8.688, 0.606, 11.436], [8.28, 4.0, 5.85], [10.03, 7.358, 6.136], [0.396, 3.266, 5.752], [7.738, 0.859, 7.578], [6.099, 4.498, 10.394], [0.888, 8.255, 6.01], [6.811, 3.658, 6.442], [10.083, 6.985, 10.77], [2.183, 10.018, 11.28], [4.859, 0.7, 7.396], [0.023, 4.329, 9.319], [3.236, 7.652, 11.898], [5.239, 2.986, 12.252], [3.263, 0.778, 7.83], [5.813, 3.391, 9.251], [3.432, 4.615, 11.011], [3.914, 7.117, 8.876], [10.159, 9.804, 7.714], [5.751, 1.601, 11.483], [6.037, 6.415, 6.891], [4.265, 3.652, 8.857], [0.184, 4.132, 12.774], [5.956, 1.937, 9.915], [1.546, 3.745, 9.276], [4.822, 7.259, 11.721], [0.844, 1.93, 6.557], [7.196, 6.24, 8.05], [6.655, 10.052, 5.699], [10.175, 5.834, 5.57], [2.369, 2.072, 11.663], [0.212, 5.81, 9.905], [2.39, 1.992, 7.12], [0.745, 8.074, 10.856], [3.06, 0.826, 11.001], [7.415, 8.677, 6.093], [9.092, 9.798, 12.312], [9.515, 3.609, 10.372], [3.214, 0.978, 9.403], [9.21, 0.554, 8.226], [8.287, 7.394, 8.468], [9.484, 3.383, 11.988], [6.299, 2.237, 5.835], [8.869, 8.301, 5.449], [2.296, 8.488, 10.855], [10.222, 1.77, 7.756], [8.062, 3.772, 12.692], [7.165, 0.956, 11.908], [4.984, 4.471, 11.59], [7.6, 8.695, 7.735], [8.96, 0.45, 9.841], [2.43, 9.941, 7.36], [7.716, 4.278, 14.229], [4.825, 10.16, 18.418], [1.961, 7.764, 17.267], [6.467, 5.348, 20.606], [6.572, 9.097, 24.315], [6.679, 9.205, 18.619], [0.294, 8.236, 19.645], [3.073, 9.099, 24.317], [9.064, 0.763, 15.397], [2.719, 8.103, 20.117], [10.203, 10.057, 14.09], [4.318, 4.333, 16.744], [4.818, 6.694, 22.312], [3.334, 9.492, 16.167], [3.898, 6.454, 18.305], [4.816, 2.696, 23.889], [10.07, 6.658, 24.274], [1.32, 9.418, 22.503], [3.07, 3.845, 24.326], [6.528, 2.341, 20.085], [6.568, 1.403, 24.259], [7.525, 4.923, 17.909], [3.07, 10.534, 22.783], [1.312, 1.448, 22.304], [6.572, 10.534, 22.786], [4.816, 1.443, 22.303], [8.817, 9.342, 17.867], [10.071, 10.538, 22.789], [10.072, 9.101, 24.321], [10.088, 5.587, 20.732], [4.821, 9.416, 22.498], [8.32, 1.447, 22.307], [4.822, 7.95, 23.893], [3.551, 8.497, 18.341], [8.377, 1.578, 20.16], [1.318, 2.696, 23.894], [10.482, 2.597, 15.925], [6.565, 3.845, 24.316], [1.307, 6.457, 20.17], [1.362, 9.93, 20.208], [8.336, 5.073, 19.904], [8.323, 7.95, 23.894], [5.448, 8.014, 19.578], [6.568, 5.285, 22.792], [3.069, 5.285, 22.799], [3.084, 1.087, 17.241], [0.783, 5.922, 18.306], [1.321, 7.952, 23.898], [10.068, 1.406, 24.264], [9.011, 1.566, 17.983], [3.162, 0.219, 20.738], [2.073, 10.144, 18.397], [10.07, 5.288, 22.8], [8.323, 6.696, 22.311], [4.738, 6.272, 20.16], [10.06, 0.283, 20.601], [6.854, 10.363, 20.26], [8.321, 4.17, 22.506], [8.324, 9.419, 22.501], [2.995, 5.393, 20.675], [3.07, 6.657, 24.27], [6.842, 0.244, 17.099], [3.066, 1.403, 24.254], [1.319, 4.172, 22.511], [6.573, 6.654, 24.264], [10.467, 7.881, 17.711], [6.342, 3.667, 14.815], [4.816, 4.167, 22.501], [8.318, 2.699, 23.893], [10.068, 3.847, 24.326], [4.933, 1.154, 20.022], [7.829, 5.901, 14.211], [1.316, 6.699, 22.316], [8.969, 3.838, 15.172], [0.757, 1.588, 14.454], [5.884, 8.284, 12.283], [9.119, 3.321, 19.89], [3.905, 2.104, 18.679], [1.991, 3.084, 13.42], [1.026, 4.258, 15.478], [3.631, 4.321, 14.244], [1.412, 2.065, 17.178], [7.865, 7.776, 12.922], [9.371, 6.644, 16.45], [8.493, 0.322, 16.979], [7.869, 6.478, 17.358], [0.456, 9.337, 16.139], [4.635, 3.537, 15.336], [1.75, 6.947, 15.006], [10.201, 5.882, 14.373], [9.339, 8.346, 14.394], [3.943, 1.95, 15.534], [6.636, 7.628, 17.1], [1.961, 8.67, 15.443], [2.405, 5.56, 16.764], [8.512, 7.006, 18.875], [1.606, 9.402, 13.931]]}, "notes_on_the_results": {"known_limit": "Where our DFT code holds a lanthanide's 4f shell in the core, it uses pslibrary's PAW files with an added f projector. That projector was set by agreement with VASP, so a repeat in VASP isn't wholly independent. "}, "run_times": ["melt and quench of 2 cells with the learned potential PET-MAD, 64 runs (168 atoms): 2,543 to 5,725 s each on 4 vCPUs (AMD EPYC, Intel Xeon).", "r²SCAN relaxation in our DFT code, 128 runs (168 atoms): 115 to 1,198 s each on 16 vCPUs (AMD EPYC, Intel Xeon).", "HSE06 single point in our DFT code, 4 runs (168 atoms): 693 to 1,513 s each on 16 vCPUs (AMD EPYC, Intel Xeon)."]}